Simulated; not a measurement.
{"subject": "Diffusion of P in place of Si, with one Si vacancy, along the coincidence interface of tetragonal MoSi2(110) with β-Si3N4(0001)", "series": ["Vacancies, alone or with a guest, diffusing along the coincidence interface of tetragonal MoSi2(110) with β-Si3N4(0001), in which the moving element changes", "Diffusion of P in place of Si, with one Si vacancy, along interfaces of MoSi2 (C11b), in which the liner or cap changes"], "method": "Plane-wave PAW r²SCAN, at a cutoff of 510 eV, with no spin–orbit coupling, zero-point energy, tunnelling or entropy. The periodic cell has 110 sites and one defect, 7.8 Å from its images. Its size is fixed, as are the atoms at its second interface, 13.6 Å away through the MoSi2 and 12.1 Å on the other side. The perfect crystal's cell has 81 sites, and meshes that are about as dense. The perfect crystal's lowest form was also relaxed in r²SCAN in a cell of 432 sites. That changes its lowest energy by -0.36 eV in r²SCAN, -0.28 eV in PBEsol and -0.29 eV in RPBE, and the segregation energies count from there. The perfect crystal's barriers are still the smaller cell's. A learned potential proposed the defect's forms and the hops between them, some of several atoms at once, from 4.5 Å into the MoSi2, where heights are negative, to 1.0 Å beyond the interface. Any Si site of the Si3N4 in that zone counted as the wire's do. The guest wasn't tried on the other sites of the Si3N4 or inside that, where it may lie lower. An optimiser of ours then relaxed on r²SCAN's forces the forms that might be lowest, and the forms and saddles of the lowest routes, aiming at 0.03 eV/Å, on 6 k-points and with a Gaussian smearing of 0.25 eV. Those runs had no spin. For some lesser hop it found only a path that stays under the route's top, and no saddle. Hops in which atoms pass from site to site in a ring round the cell, or that take an antisite about half its width from the rest of the defect, were left out. Each relaxed hop was traced from end to end, in steps that move no atom by more than about 1 Å, so a short one may have no points but its ends and its top. No frequencies were calculated. Each energy is a single point on 42 k-points, with a search for lower electronic states, extrapolated from a smearing of 0.15 eV. There the program solves a few k-points and interpolates to the rest, and the search's trials take a coarser mesh. The other methods are such single points on r²SCAN's deciding structures, on 42 k-points, scaled to their own volume of MoSi2: PBEsol (480 eV, lengths × 0.9978) and RPBE (480 eV, lengths × 1.0101). Lengths, charges and moments are r²SCAN's. A route is a chain of hops that carries P on without end, at least partly along the named direction, and its migration barrier is its highest point over that defect's lowest form. A guest and its vacancy or extra atom travel together, within about half the cell's width, so routes on which they part are left out. Of the host's atoms only Si was sent from site to site, so forms and routes with antisites weren't sought, though any that turned up count. They could raise or lower the barrier. Each migration barrier counts from the lowest state in its own cell, so where the interface binds the mover it can have a higher one than the crystal and still carry more.", "known_errors": "In random cases without a gap, a second search, twice as hard and on another potential, changed the easiest direction's value by 0.03 eV on average (2% of the mean value), and by over 0.1 eV in 4 of 32, and the other direction's by 0.02 eV on average (1% of the mean value), and by over 0.1 eV in 3 of 32. In tests, mostly of metals' grain boundaries, a new search in a cell of about twice the area changed the easiest direction's value by 0.15 eV on average (8% of the mean value), and by over 0.1 eV in 7 of 12, and the other direction's by 0.13 eV on average (6% of the mean value), and by over 0.1 eV in 3 of 11. One ordered boundary or interface at 0 K isn't a real one, which is more disordered and has many routes. In MoSi2 and WSi2 a defect's energy can converge slowly with the cell's size. So a weak binding's sign may differ at a lower coverage. ", "lab_check": "This sort missed its lab check, of activation energies along wires' interfaces. Differences between liners or caps were off by 0.39 eV, or 128% of their measured size. Real liners and caps are often amorphous, and ours are crystals.", "clean_interface": {"method": "r²SCAN", "surface_cells_of_wire_and_partner": [3, 1], "angle_between_their_shortest_lattice_vectors_deg": 29.9, "wire_strain_percent": 0, "partner_principal_strains_percent": [3.1, 2.8], "wire_thickness_A": 13.6, "partner_thickness_A": 12.1, "wire_atoms_in_a_full_layer": 9, "wire_atoms_added_at_the_interface": 0, "wires_outer_layers": [{"atoms": 9, "spacing_from_the_partners_first_layer_A": 2.05}], "pairs_across_the_interface": {"Mo-N": {"shortest_A": 2.8}, "Mo-Si": {"shortest_A": 2.46, "within_3.18_A": {"pairs_per_nm2": 5.6, "mean_A": 2.51}}, "Si-N": {"shortest_A": 1.77, "within_2.18_A": {"pairs_per_nm2": 7.5, "mean_A": 1.89}}, "Si-Si": {"shortest_A": 2.51, "within_2.66_A": {"pairs_per_nm2": 7.5, "mean_A": 2.57}}}, "work_of_parting_one_layer_within_the_wire_J_m2": 3.57, "found_by": "learned potentials' searches over translations and the number of the wire's formula units, with the lowest forms relaxed in r²SCAN. The orientation and termination were chosen, and the interface was kept sharp."}, "in_the_perfect_crystal": [{"defect": "P in place of Si, with one Si vacancy", "searched": {"PET-MAD": {"starts": 42, "forms": 12, "paths": 32}, "r²SCAN": {"forms": 6, "paths": 5}}, "forms": [{"form": "A", "P": {"neighbours_A": {"Mo": [2.52, 2.52, 2.52, 2.52, 2.79], "Si": [2.74, 2.74, 2.74, 2.74, 3.22, 3.22, 3.22, 3.22]}, "next_atom_beyond_those_A": 3.94, "Voronoi_volume_A3": 15.0, "from_the_nearest_Si_site_A": 0.2, "Bader_charge_e": -0.76}, "emptiest_Si_site_before_it_was_emptied": {"neighbours_A": {"Si": [2.58, 2.63, 2.63, 2.63, 2.63, 3.2, 3.2, 3.2, 3.2], "Mo": [2.6, 2.6, 2.6, 2.6, 2.62]}, "next_atom_beyond_those_A": 4.11, "Voronoi_volume_A3": 13.4}, "nearest_atom_to_that_site_now_A": 2.37, "P_to_that_A": 2.37, "over_the_lowest_form_eV": {"r²SCAN": 0.0}}, {"form": "B", "P": {"neighbours_A": {"Mo": [2.5, 2.59, 2.59, 2.62, 2.68], "Si": [2.62, 2.62, 2.62, 2.75, 3.06, 3.06, 3.3, 3.3]}, "next_atom_beyond_those_A": 4.05, "Voronoi_volume_A3": 14.7, "from_the_nearest_Si_site_A": 0.12, "Bader_charge_e": -0.73}, "emptiest_Si_site_before_it_was_emptied": {"neighbours_A": {"Si": [2.58, 2.63, 2.63, 2.63, 2.63, 3.2, 3.2, 3.2, 3.2], "Mo": [2.6, 2.6, 2.6, 2.6, 2.62]}, "next_atom_beyond_those_A": 4.11, "Voronoi_volume_A3": 13.4}, "nearest_atom_to_that_site_now_A": 2.45, "P_to_that_A": 2.52, "over_the_lowest_form_eV": {"r²SCAN": 0.2}}, {"form": "C", "P": {"neighbours_A": {"Mo": [2.52, 2.56, 2.56, 2.56, 2.62], "Si": [2.59, 2.67, 2.67, 2.67, 2.78, 3.22, 3.22, 3.23, 3.23]}, "next_atom_beyond_those_A": 4.09, "Voronoi_volume_A3": 13.5, "from_the_nearest_Si_site_A": 0.02, "Bader_charge_e": -0.75}, "emptiest_Si_site_before_it_was_emptied": {"neighbours_A": {"Si": [2.58, 2.63, 2.63, 2.63, 2.63, 3.2, 3.2, 3.2, 3.2], "Mo": [2.6, 2.6, 2.6, 2.6, 2.62]}, "next_atom_beyond_those_A": 4.11, "Voronoi_volume_A3": 13.4}, "nearest_atom_to_that_site_now_A": 2.44, "P_to_that_A": 4.53, "over_the_lowest_form_eV": {"r²SCAN": 0.26}}, {"form": "D", "P": {"neighbours_A": {"Mo": [2.55, 2.55, 2.57, 2.57, 2.62], "Si": [2.59, 2.67, 2.67, 2.7, 2.7]}, "next_atom_beyond_those_A": 3.19, "Voronoi_volume_A3": 13.5, "from_the_nearest_Si_site_A": 0.03, "Bader_charge_e": -0.76}, "emptiest_Si_site_before_it_was_emptied": {"neighbours_A": {"Si": [2.58, 2.63, 2.63, 2.63, 2.63, 3.2, 3.2, 3.2, 3.2], "Mo": [2.6, 2.6, 2.6, 2.6, 2.62]}, "next_atom_beyond_those_A": 4.11, "Voronoi_volume_A3": 13.4}, "nearest_atom_to_that_site_now_A": 2.46, "P_to_that_A": 5.24, "over_the_lowest_form_eV": {"r²SCAN": 0.28}}, {"form": "E", "P": {"neighbours_A": {"Si": [2.33, 2.33], "Mo": [2.37, 2.37]}, "next_atom_beyond_those_A": 2.8, "Voronoi_volume_A3": 16.2, "from_the_nearest_Si_site_A": 1.42, "Bader_charge_e": -0.96}, "emptiest_Si_site_before_it_was_emptied": {"neighbours_A": {"Si": [2.58, 2.63, 2.63, 2.63, 2.63, 3.2, 3.2, 3.2, 3.2], "Mo": [2.6, 2.6, 2.6, 2.6, 2.62]}, "next_atom_beyond_those_A": 4.11, "Voronoi_volume_A3": 13.4}, "nearest_atom_to_that_site_now_A": 1.43, "P_to_that_A": 1.43, "over_the_lowest_form_eV": {"r²SCAN": 0.72}}], "main_hops": [{"hop": 1, "between_forms": ["B", "E"], "atoms_that_move_A": [["P", 1.32]], "P_at_the_top": {"neighbours_A": {"Mo": [2.33, 2.38, 2.66], "Si": [2.36, 2.48, 2.86]}, "next_atom_beyond_those_A": 2.99, "Voronoi_volume_A3": 16.2, "Bader_charge_e": -0.74}, "top_over_its_two_ends_eV": {"r²SCAN": [0.57, 0.04]}, "top_over_the_lowest_form_eV": {"r²SCAN": 0.76}}, {"hop": 2, "between_forms": ["B", "C"], "atoms_that_move_A": [["Si", 2.29]], "Si_at_the_top": {"neighbours_A": {"Mo": [2.36, 2.36], "Si": [2.55, 2.56, 2.65, 2.65]}, "next_atom_beyond_those_A": 3.15, "Voronoi_volume_A3": 16.5, "Bader_charge_e": 0.09}, "top_over_its_two_ends_eV": {"r²SCAN": [0.57, 0.5]}, "top_over_the_lowest_form_eV": {"r²SCAN": 0.76}}, {"hop": 3, "between_forms": ["D", "one that isn't listed"], "atoms_that_move_A": [["Si", 2.33]], "Si_at_the_top": {"neighbours_A": {"Mo": [2.36, 2.36], "Si": [2.55, 2.55, 2.63, 2.65]}, "next_atom_beyond_those_A": 3.15, "Voronoi_volume_A3": 16.4, "Bader_charge_e": 0.09}, "top_over_the_lowest_form_eV": {"r²SCAN": 0.82}}, {"hop": 4, "between_forms": ["D", "C"], "atoms_that_move_A": [["Si", 2.34]], "Si_at_the_top": {"neighbours_A": {"Mo": [2.36, 2.36], "Si": [2.48, 2.49, 2.69, 2.72]}, "next_atom_beyond_those_A": 3.06, "Voronoi_volume_A3": 16.4, "Bader_charge_e": 0.07}, "top_over_its_two_ends_eV": {"r²SCAN": [0.57, 0.59]}, "top_over_the_lowest_form_eV": {"r²SCAN": 0.86}}], "lowest_route_in_any_direction": {"hops_in_a_repeat": 16, "repeat_A": 3.2, "highest_hop": 4, "migration_barrier_eV": {"r²SCAN": 0.86, "PBEsol": 0.82, "RPBE": 0.77}}}], "at_the_interface": [{"defect": "P in place of Si, with one Si vacancy", "searched": {"PET-MAD": {"starts": 164, "forms": 188, "paths": 790}, "r²SCAN": {"forms": 79, "paths": 63, "further_tops_looked_at": 89}}, "forms": [{"form": "A", "P": {"height_A": -1.26, "neighbours_A": {"Mo": [2.47, 2.48, 2.5, 2.59], "Si": [2.48, 2.57]}, "next_atom_beyond_those_A": 3.05, "Voronoi_volume_A3": 16.3, "from_the_nearest_Si_site_A": 0.08, "Bader_charge_e": -0.87}, "emptiest_Si_site_before_it_was_emptied": {"height_A": -1.24, "neighbours_A": {"Si": [2.48, 2.53, 2.54, 2.77, 2.98], "Mo": [2.54, 2.55, 2.58, 2.73]}, "next_atom_beyond_those_A": 3.16, "Voronoi_volume_A3": 15.1}, "nearest_atom_to_that_site_now_A": 1.6, "P_to_that_A": 4.4, "host_atoms_well_off_their_sites": 1, "over_the_lowest_form_eV": {"r²SCAN": 0.0}}, {"form": "B", "P": {"height_A": -3.42, "neighbours_A": {"Mo": [2.41, 2.55, 2.56, 2.57, 2.6], "Si": [2.59, 2.61, 2.68, 2.69, 2.91, 3.14, 3.2, 3.21]}, "next_atom_beyond_those_A": 4.03, "Voronoi_volume_A3": 13.4, "from_the_nearest_Si_site_A": 0.06, "Bader_charge_e": -0.79}, "emptiest_Si_site_before_it_was_emptied": {"height_A": -1.03, "neighbours_A": {"N": [2.1], "Mo": [2.5, 2.61, 2.69, 2.7], "Si": [2.58, 2.61, 2.66, 2.69, 2.75]}, "next_atom_beyond_those_A": 2.96, "Voronoi_volume_A3": 13.2}, "nearest_atom_to_that_site_now_A": 2.17, "P_to_that_A": 3.17, "over_the_lowest_form_eV": {"r²SCAN": 0.03}}, {"form": "C", "P": {"height_A": -3.47, "neighbours_A": {"Mo": [2.4, 2.54, 2.56, 2.56, 2.57], "Si": [2.61, 2.62, 2.64, 2.7]}, "next_atom_beyond_those_A": 3.15, "Voronoi_volume_A3": 13.6, "from_the_nearest_Si_site_A": 0.19, "Bader_charge_e": -0.79}, "emptiest_Si_site_before_it_was_emptied": {"height_A": -1.03, "neighbours_A": {"N": [2.1], "Mo": [2.5, 2.61, 2.69, 2.7], "Si": [2.58, 2.61, 2.66, 2.69, 2.75]}, "next_atom_beyond_those_A": 2.96, "Voronoi_volume_A3": 13.2}, "nearest_atom_to_that_site_now_A": 2.13, "P_to_that_A": 3.37, "over_the_lowest_form_eV": {"r²SCAN": 0.05}}, {"form": "D", "P": {"height_A": -3.34, "neighbours_A": {"Si": [2.49, 2.62, 2.67, 2.67], "Mo": [2.5, 2.54, 2.57, 2.6, 2.64]}, "next_atom_beyond_those_A": 3.16, "Voronoi_volume_A3": 14.5, "from_the_nearest_Si_site_A": 0.1, "Bader_charge_e": -0.83}, "emptiest_Si_site_before_it_was_emptied": {"height_A": -3.34, "neighbours_A": {"Mo": [2.56, 2.6, 2.61, 2.62, 2.64], "Si": [2.59, 2.62, 2.62, 2.64, 2.98, 3.01, 3.05, 3.21, 3.22]}, "next_atom_beyond_those_A": 4.01, "Voronoi_volume_A3": 13.7}, "nearest_atom_to_that_site_now_A": 2.3, "P_to_that_A": 2.55, "over_the_lowest_form_eV": {"r²SCAN": 0.91}}, {"form": "E", "P": {"height_A": -2.74, "neighbours_A": {"Si": [2.29, 2.74], "Mo": [2.39, 2.44, 2.55, 2.68]}, "next_atom_beyond_those_A": 3.0, "Voronoi_volume_A3": 16.5, "from_the_nearest_Si_site_A": 1.11, "Bader_charge_e": -0.98, "moment_muB": 0.0}, "emptiest_Si_site_before_it_was_emptied": {"height_A": -3.36, "neighbours_A": {"Si": [2.5, 2.56, 2.62, 2.64, 2.64], "Mo": [2.57, 2.61, 2.62, 2.62, 2.64]}, "next_atom_beyond_those_A": 3.19, "Voronoi_volume_A3": 13.3}, "nearest_atom_to_that_site_now_A": 1.82, "P_to_that_A": 1.82, "host_atoms_well_off_their_sites": 2, "over_the_lowest_form_eV": {"r²SCAN": 1.6}}], "main_hops": [{"hop": 1, "between_forms": ["one that isn't listed", "one that isn't listed"], "atoms_that_move_A": [["Si", 2.54]], "Si_at_the_top": {"height_A": -3.7, "neighbours_A": {"Mo": [2.39, 2.39, 2.9, 2.99, 3.02], "Si": [2.39, 2.4, 3.02], "P": [2.66]}, "next_atom_beyond_those_A": 3.37, "Voronoi_volume_A3": 15.8, "Bader_charge_e": -0.01, "moment_muB": 0.01}, "top_over_the_lowest_form_eV": {"r²SCAN": 1.77}}, {"hop": 2, "between_forms": ["one that isn't listed", "one that isn't listed"], "atoms_that_move_A": [["Si", 2.73], ["Si", 1.63]], "Si_at_the_top": {"height_A": -1.09, "neighbours_A": {"Mo": [2.31, 2.45, 2.47], "Si": [2.37, 2.82, 2.88, 2.88], "N": [2.59]}, "next_atom_beyond_those_A": 3.0, "Voronoi_volume_A3": 15.6, "Bader_charge_e": 0.13}, "top_over_the_lowest_form_eV": {"r²SCAN": 1.82}}, {"hop": 3, "between_forms": ["one that isn't listed", "D"], "atoms_that_move_A": [["Si", 2.94], ["Si", 0.94]], "Si_at_the_top": {"height_A": -2.08, "neighbours_A": {"Si": [2.24, 2.33], "Mo": [2.36, 2.56, 2.57, 2.75]}, "next_atom_beyond_those_A": 3.33, "Voronoi_volume_A3": 16.9, "moment_muB": 0.02}, "top_over_the_lowest_form_eV": {"r²SCAN": 1.88}}, {"hop": 4, "between_forms": ["E", "D"], "atoms_that_move_A": [["P", 1.74], ["Si", 0.84]], "P_at_the_top": {"height_A": -2.85, "neighbours_A": {"Si": [2.33, 2.59], "Mo": [2.37, 2.38, 2.59, 2.84]}, "next_atom_beyond_those_A": 2.95, "Voronoi_volume_A3": 16.4, "Bader_charge_e": -0.89, "moment_muB": 0.0}, "top_over_its_two_ends_eV": {"r²SCAN": [0.33, 1.02]}, "top_over_the_lowest_form_eV": {"r²SCAN": 1.93}}], "lowest_route_along_[-111]": {"hops_in_a_repeat": 40, "repeat_A": {"[-111]": 6.81, "the normal to [-111]": 11.75}, "highest_hop": 4, "migration_barrier_eV": {"r²SCAN": 1.93, "PBEsol": 1.96, "RPBE": 1.83}}, "lowest_route_along_the_normal_to_[-111]": {"hops_in_a_repeat": 40, "repeat_A": {"[-111]": 6.81, "the normal to [-111]": 11.75}, "highest_hop": 4, "migration_barrier_eV": {"r²SCAN": 1.93, "PBEsol": 1.96, "RPBE": 1.83}}}], "result": {"in the perfect crystal": {"migration_barrier_eV": {"r²SCAN": 0.86, "PBEsol": 0.82, "RPBE": 0.77}}, "along [-111]": {"migration_barrier_eV": {"r²SCAN": 1.93, "PBEsol": 1.96, "RPBE": 1.83}}, "along the normal to [-111]": {"migration_barrier_eV": {"r²SCAN": 1.93, "PBEsol": 1.96, "RPBE": 1.83}}, "segregation_energy_eV_negative_if_bound": {"r²SCAN": -0.52, "PBEsol": -0.43, "RPBE": -0.51}, "easiest_top_over_the_lowest_state_in_the_perfect_crystal_eV": {"r²SCAN": 1.4, "PBEsol": 1.53, "RPBE": 1.31}, "easiest_direction_less_the_perfect_crystal_eV": {"r²SCAN": 1.07, "PBEsol": 1.13, "RPBE": 1.06}, "agreement": "The methods agree on the sign. In r²SCAN, PBEsol and RPBE the migration barrier is higher along the interface. They span 0.07 eV, or 6% of the largest.", "with_the_segregation_energy_counted": {"about": "That difference plus the segregation energy is the change in the activation energy of the flux that this defect carries, while it's dilute and in equilibrium with the perfect crystal. A strongly bound one soon fills its sites, and then gains less. Another defect may carry more.", "easiest_direction_less_the_perfect_crystal_eV": {"r²SCAN": 0.54, "PBEsol": 0.71, "RPBE": 0.55}, "agreement": "The methods agree on the sign. In r²SCAN, PBEsol and RPBE that flux has a higher activation energy along the interface. They span 0.17 eV, or 24% of the largest."}, "log10_rates": {"about": "The common logarithm of (kT/h) exp(−E/kT), per second, with that migration barrier as E. The prefactor is assumed, and entropies and correlation are left out, so it may be off by a few powers of ten. It's for a defect that is already there.", "at_100_C": {"easiest direction": {"r²SCAN": -13.2, "PBEsol": -13.6, "RPBE": -11.8, "spread": 1.8}, "perfect crystal": {"r²SCAN": 1.3, "PBEsol": 1.8, "RPBE": 2.5, "spread": 1.2}}, "at_400_C": {"easiest direction": {"r²SCAN": -1.3, "PBEsol": -1.5, "RPBE": -0.6, "spread": 0.9}, "perfect crystal": {"r²SCAN": 6.7, "PBEsol": 7.0, "RPBE": 7.4, "spread": 0.7}}}}, "structures": {"of": "P in place of Si, with one Si vacancy, at the interface, relaxed in r²SCAN", "cell_A": [[6.7653, 3.9183, 0.0], [-6.7868, 3.9183, 0.0], [-1.0811, -1.0037, 25.6823]], "interface_at_z_A": 12.84, "symbols": "Mo Mo Mo N N N N N N N N Si Si Si Si Si Si Si Si Si Si Si Si Mo Mo Mo Mo Mo Mo Mo Mo Mo Mo Mo Mo Mo Mo Mo N N N N N N N N N N N N N N N N N N N N N N N N Si Si Si Si Si Si Si Si Si Si Si Si Si Si Si Si Si Si Si Si Si Si Si Si Si Si Si Si Si Si Si Si Si Si Si Si Si Si Si Si Si Si Si Si Si Si P", "lowest_form_A": [[5.3, 3.44, 0.5], [-3.77, 3.5, 0.37], [0.75, 3.45, 0.59], [2.17, 3.88, 22.61], [-4.62, 2.76, 22.4], [-0.24, 2.46, 22.42], [4.63, 2.5, 22.41], [-2.33, 3.89, 23.9], [-2.3, 1.15, 23.78], [0.05, 5.4, 23.95], [2.05, 1.28, 23.81], [0.76, 0.9, 0.51], [-2.58, 1.0, 25.52], [-1.41, 4.76, 0.24], [1.74, 1.27, 25.55], [3.09, 4.74, 0.55], [0.94, 5.97, 0.06], [1.09, 5.27, 22.54], [1.5, 2.25, 22.48], [3.91, 4.12, 22.48], [-1.15, 2.48, 23.9], [-1.73, 5.63, 23.9], [-4.08, 3.58, 23.82], [-0.38, 5.4, 2.73], [-2.64, 1.5, 2.75], [1.89, 1.48, 2.74], [0.76, 3.44, 4.98], [5.27, 3.45, 4.98], [-3.76, 3.44, 4.97], [1.89, 1.48, 7.2], [-0.37, 5.4, 7.21], [-2.62, 1.48, 7.22], [-3.74, 3.47, 9.43], [0.76, 3.45, 9.43], [5.27, 3.41, 9.49], [-2.77, 1.6, 11.67], [1.99, 1.45, 11.52], [-0.36, 5.24, 11.8], [2.23, 3.87, 13.92], [-4.68, 2.72, 13.84], [-0.16, 2.42, 13.93], [4.77, 2.59, 13.69], [-2.34, 3.89, 15.1], [-2.29, 1.07, 15.32], [0.08, 5.28, 15.32], [2.02, 1.35, 15.31], [2.18, 3.88, 16.69], [-4.6, 2.82, 16.68], [-0.29, 2.45, 16.71], [-2.12, 6.38, 16.64], [-2.34, 3.88, 18.1], [-2.31, 1.0, 18.15], [0.13, 5.33, 18.16], [1.94, 1.38, 18.15], [2.17, 3.88, 19.61], [-4.62, 2.83, 19.56], [-0.3, 2.43, 19.58], [4.67, 2.45, 19.55], [-2.35, 3.88, 21.05], [-2.33, 1.01, 21.01], [0.12, 5.31, 21.06], [1.96, 1.38, 21.02], [-4.89, 2.8, 2.66], [-0.38, 0.17, 2.66], [-0.38, 2.79, 2.71], [-2.64, 4.1, 2.58], [4.15, 2.78, 2.67], [1.89, 4.1, 2.71], [3.02, 4.76, 4.94], [0.74, 6.05, 4.95], [0.77, 0.83, 4.93], [-1.5, 2.14, 4.97], [-1.49, 4.76, 4.93], [3.02, 2.13, 4.96], [4.18, 2.8, 7.23], [1.88, 4.09, 7.25], [-4.89, 2.79, 7.22], [-0.37, 0.16, 7.25], [-0.36, 2.79, 7.24], [-2.63, 4.1, 7.22], [-1.47, 4.7, 9.5], [3.04, 2.18, 9.38], [3.0, 4.78, 9.52], [0.74, 6.05, 9.67], [0.75, 0.82, 9.49], [-1.48, 2.09, 9.57], [-0.4, 1.76, 12.32], [4.23, 2.73, 11.85], [1.94, 3.94, 11.77], [-5.5, 3.2, 12.32], [1.08, 5.19, 13.91], [1.6, 2.2, 13.85], [4.03, 4.23, 13.83], [-1.26, 2.5, 15.26], [-1.65, 5.53, 15.14], [-4.08, 3.66, 15.21], [1.12, 5.3, 16.73], [1.48, 2.24, 16.71], [3.94, 4.07, 16.71], [-1.29, 2.45, 18.14], [-1.63, 5.5, 18.1], [-4.11, 3.68, 18.12], [1.12, 5.3, 19.61], [1.46, 2.25, 19.59], [3.94, 4.07, 19.59], [-1.29, 2.45, 21.02], [-1.64, 5.51, 21.01], [-4.11, 3.68, 21.0], [-2.68, 4.1, 11.58]], "top_of_the_easiest_route_A": [[5.3, 3.44, 0.5], [-3.77, 3.5, 0.37], [0.75, 3.45, 0.59], [2.17, 3.88, 22.61], [-4.62, 2.76, 22.4], [-0.24, 2.46, 22.42], [4.63, 2.5, 22.41], [-2.33, 3.89, 23.9], [-2.3, 1.15, 23.78], [0.05, 5.4, 23.95], [2.05, 1.28, 23.81], [0.76, 0.9, 0.51], [-2.58, 1.0, 25.52], [-1.41, 4.76, 0.24], [1.74, 1.27, 25.55], [3.09, 4.74, 0.55], [0.94, 5.97, 0.06], [1.09, 5.27, 22.54], [1.5, 2.25, 22.48], [3.91, 4.12, 22.48], [-1.15, 2.48, 23.9], [-1.73, 5.63, 23.9], [-4.08, 3.58, 23.82], [-0.35, 5.39, 2.71], [-2.61, 1.49, 2.74], [1.91, 1.46, 2.73], [0.79, 3.41, 4.97], [5.31, 3.41, 4.95], [-3.72, 3.42, 4.95], [1.94, 1.44, 7.18], [-0.31, 5.39, 7.16], [-2.58, 1.41, 7.14], [-3.71, 3.35, 9.45], [0.91, 3.38, 9.45], [5.36, 3.32, 9.47], [-2.46, 1.34, 11.46], [1.98, 1.39, 11.52], [-0.26, 5.2, 11.62], [2.16, 3.92, 13.8], [-4.79, 2.73, 13.91], [-0.17, 2.49, 14.0], [4.64, 2.62, 13.76], [-2.4, 3.91, 15.09], [-2.35, 1.1, 15.31], [0.0, 5.3, 15.34], [1.99, 1.38, 15.33], [2.13, 3.9, 16.66], [-4.66, 2.84, 16.69], [-0.33, 2.47, 16.73], [-2.17, 6.4, 16.66], [-2.38, 3.89, 18.1], [-2.36, 1.01, 18.15], [0.1, 5.34, 18.17], [1.91, 1.4, 18.16], [2.15, 3.88, 19.61], [-4.64, 2.84, 19.57], [-0.33, 2.44, 19.58], [4.65, 2.46, 19.56], [-2.36, 3.88, 21.06], [-2.34, 1.02, 21.01], [0.11, 5.32, 21.06], [1.95, 1.39, 21.02], [-4.86, 2.79, 2.66], [-0.36, 0.16, 2.66], [-0.36, 2.78, 2.71], [-2.62, 4.09, 2.57], [4.17, 2.76, 2.67], [1.91, 4.08, 2.7], [3.06, 4.73, 4.94], [0.78, 6.02, 4.94], [0.81, 0.8, 4.92], [-1.46, 2.12, 4.96], [-1.46, 4.72, 4.92], [3.06, 2.1, 4.95], [4.24, 2.71, 7.22], [1.94, 4.05, 7.21], [-4.82, 2.74, 7.21], [-0.34, 0.17, 7.24], [-0.32, 2.78, 7.27], [-2.56, 4.03, 7.28], [3.14, 2.05, 9.4], [3.13, 4.66, 9.39], [0.81, 5.95, 9.48], [0.83, 0.76, 9.41], [-0.41, 2.48, 12.29], [-2.6, 3.97, 11.81], [4.26, 2.53, 11.95], [2.1, 3.99, 11.82], [-4.79, 2.82, 12.12], [-0.2, 0.08, 11.54], [0.95, 5.26, 13.89], [1.56, 2.2, 13.87], [3.98, 4.3, 13.8], [-1.31, 2.53, 15.28], [-1.73, 5.55, 15.17], [-4.15, 3.66, 15.22], [1.07, 5.32, 16.73], [1.43, 2.27, 16.72], [3.9, 4.1, 16.7], [-1.33, 2.46, 18.15], [-1.67, 5.52, 18.11], [-4.14, 3.7, 18.12], [1.1, 5.32, 19.61], [1.44, 2.26, 19.6], [3.91, 4.07, 19.59], [-1.3, 2.45, 21.03], [-1.65, 5.51, 21.01], [-4.12, 3.68, 21.0], [-1.39, 3.17, 9.99]]}, "run_times": ["search for forms and paths on the learned potential PET-MAD, 4 runs (109 atoms): 26 to 3,840 s each on 16 vCPUs (AMD EPYC, AMD EPYC 9755, Intel Xeon 6975P-C).", "r²SCAN relaxations of forms, paths and saddles in the DFT code, 39 runs (109 atoms): 12 to 313 s each on one H100.", "force constants on the learned potential PET-MAD, from which DFT's optimiser starts, 29 runs (109 atoms): 30 to 341 s each on 8 vCPUs (AMD EPYC, AMD EPYC 9755, Intel Xeon).", "search for forms and paths on the learned potential PET-MAD, 40 runs (80 to 109 atoms): 2 to 1,472 s each on 8 vCPUs (AMD EPYC, AMD EPYC 9755, Intel Xeon).", "r²SCAN single point, with a search for lower electronic states, in the DFT code, 21 runs (80 to 110 atoms): 231 to 1,451 s each on 8 vCPUs (AMD EPYC, AMD EPYC 9755, Intel Xeon).", "r²SCAN single point, with a search for lower electronic states, in the DFT code, in which at least one calculation stopped for want of memory (109 atoms): 1,069 s on 8 vCPUs (AMD EPYC 9755).", "r²SCAN single point, with a search for lower electronic states, in the DFT code, 3 runs (109 to 432 atoms): 44 to 69 s each on one H100.", "PBEsol stresses of the perfect crystal, for its lattice, in the DFT code (3 atoms): 20 s on 16 vCPUs (AMD EPYC).", "PBEsol single point, with a search for lower electronic states, in the DFT code, 11 runs (80 to 110 atoms): 78 to 414 s each on 8 vCPUs (AMD EPYC, AMD EPYC 9755, Intel Xeon).", "RPBE stresses of the perfect crystal, for its lattice, in the DFT code (3 atoms): 19 s on 16 vCPUs (AMD EPYC).", "RPBE single point, with a search for lower electronic states, in the DFT code, 11 runs (80 to 110 atoms): 99 to 464 s each on 8 vCPUs (AMD EPYC, AMD EPYC 9755, Intel Xeon).", "r²SCAN relaxations of forms, paths and saddles in the DFT code, 9 runs (80 atoms): 97 to 541 s each on 8 vCPUs (AMD EPYC 9755, Intel Xeon).", "r²SCAN relaxation (80 atoms): 79 s on 8 vCPUs (AMD EPYC 9755).", "rev-vdW-DF2 stresses of the perfect crystal, for its lattice, in the DFT code (3 atoms): 36 s on 16 vCPUs (Intel Xeon).", "rev-vdW-DF2 single point, with a search for lower electronic states, in the DFT code, 2 runs (80 to 81 atoms): 112 to 173 s each on 8 vCPUs (AMD EPYC, AMD EPYC 9755).", "r²SCAN relaxation (431 atoms): 16 s on one H100.", "PBEsol single point, with a search for lower electronic states, in the DFT code, 2 runs (431 to 432 atoms): 20 to 35 s each on one H100.", "RPBE single point, with a search for lower electronic states, in the DFT code, 2 runs (431 to 432 atoms): 22 to 32 s each on one H100.", "rev-vdW-DF2 single point, with a search for lower electronic states, in the DFT code, 2 runs (431 to 432 atoms): 25 to 34 s each on one H100."]}